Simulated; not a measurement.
{"formula": "Ta3B2P", "space_group": "P6_3/mmc", "property": "electric field gradients and quadrupole couplings", "method": {"name": "r²SCAN", "program": "dft", "known_error": "In our tests on 74 crystals, 83 quadrupole couplings of various elements lay typically 10% from the measured ones, and within 25% four times in five, though small ones can be far off."}, "notes": ["The gradients are for atoms at rest. Vzz is the tensor's principal value of largest size. A coupling is the size of eQVzz/h, for the isotope's tabulated quadrupole moment Q (Stone, IAEA, INDC(NDS)-0833, 2021). A site's number counts its element's sites in the structure's order.", "Spin–orbit coupling is left out, which can move the gradients at and beside Ta. In our tests it moved some heavy elements' by next to nothing, and Bi's in Bi₂Se₃ by over half."], "caution": "Some of these results are doubtful; see the notes after them.", "values": {"sites": {"Ta1": {"Vzz_1e21_V_per_m2": -3.95, "asymmetry": 0.0, "isotope": "181Ta", "quadrupole_coupling_size_MHz": 303, "highest_NQR_line_MHz": 64.9}, "Ta2": {"Vzz_1e21_V_per_m2": -1.63, "asymmetry": 0.0, "isotope": "181Ta", "quadrupole_coupling_size_MHz": 125, "highest_NQR_line_MHz": 26.8}, "B": {"Vzz_1e21_V_per_m2": 0.3, "asymmetry": 0.0, "Vzz_axis": "along c", "isotope": "11B", "quadrupole_coupling_size_MHz": 0.294, "highest_NQR_line_MHz": 0.147}, "P": {"Vzz_1e21_V_per_m2": -0.75, "asymmetry": 0.0}}}, "structure": {"cell": {"a": 3.317, "c": 16.78}, "sites": [["Ta", "2a", 0, 0, 0], ["Ta", "4f", "1/3", "2/3", 0.1486], ["B", "4f", "1/3", "2/3", 0.5777], ["P", "2b", 0, 0, 0.25]], "relaxed_in": "r²SCAN", "starting_structure": "a calculated one from the Open Quantum Materials Database"}, "ground_state": {"method": "r²SCAN", "program": "dft", "energy_above_hull_meV_per_atom": 80, "magnetic_order": "none"}, "notes_on_the_results": {"notes": ["By Löwdin's projections, B's p orbital along the axis of Vzz holds 0.90 electrons, and the two across it 0.93 each on average. These counts move charge from anions to cations, so they compare only between sites with like neighbours, and to about 0.03 electron. In our tests an imbalance of under 0.2 electron followed the gradient poorly.", "At Ta1, Ta2 and P, a coarser mesh of k-points may change the gradient by up to a quarter, or by 0.04 × 10²¹ V/m² where it is small."]}, "run_times": {"this_property": ["r²SCAN single point with electric field gradients (12 atoms, 1,444 k-points): 10 s on 16 vCPUs (AMD EPYC).", "r²SCAN single point with electric field gradients (12 atoms, 675 k-points): 6 s on 4 vCPUs (AMD EPYC).", "r²SCAN single point (12 atoms, 675 k-points): 7 s on 4 vCPUs (AMD EPYC).", "Together these used 3.5 vCPU-minutes."]}}